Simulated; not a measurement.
{"subject": "Diffusion of one Au adatom on Ir(111) under 3% of biaxial tension", "series": ["Adatoms on Ir(111) under 3% of biaxial tension, in which the adatom changes", "Au adatoms on Ir(111), under strain, in which the biaxial strain changes"], "substrate": "The cell has Ir₆₄ and one adatom, in 11.17 × 11.17 Å at 60°, and is 22.1 Å high. It was cut from the fcc crystal (a = 3.834 Å in r²SCAN+rVV10), with close-packed rows along x, and its lowest 32 atoms are held. The clean slab was relaxed in each semilocal method, also from one random shake, which found nothing lower by over 0.02 eV. No other reconstruction was tried, whatever the real face does.", "method": {"r²SCAN+rVV10": "Plane-wave PAW in the DFT code, with a cutoff of 570 eV (the middle of a smooth one), 3 × 3 k-points centred on Γ, Gaussian smearing of 0.15 eV extrapolated to zero, and a dipole correction. Sites and saddles were run without spin, unless a test of each found a lower magnetic state. Each site and saddle is converged to 0.03 eV/Å on DFT's own forces, and each saddle's DFT curvature along its path is negative or nearly zero, unless a doubt says otherwise. Forces had an SCF tolerance of 1e-6 eV an atom, which is looser than the default. Each energy had the default, and the program's search for lower electronic states.", "PBEsol": "Converged in the same way at its own lattice constant (-0.1%), with a cutoff of 420 eV. Its points began at r²SCAN+rVV10's, and it had no search of its own for other sites or paths.", "RPBE": "Converged in the same way at its own lattice constant (+1.4%), with a cutoff of 420 eV. Its points began at r²SCAN+rVV10's, and it had no search of its own for other sites or paths.", "search": "The learned potential PET-MAD-S v1.6.0, corrected to this case's 10 r²SCAN+rVV10 points, proposed the structures. From 6 unlike places it found 2 sites and traced 2 paths between sites, and 4 exchanges with one surface atom, of which DFT followed the lowest if it came within about 0.6 eV of the hops. Every energy here is DFT's, but which sites a saddle joins, and the stability of each point in other directions, rest on that corrected potential. An exchange that DFT didn't follow can still end far below the adatom's lowest site.", "left_out": "The energies have no zero-point or thermal part, and no spin–orbit coupling. The cell is neutral, and the surface has no defects but those named."}, "known_errors": ["No measurement on a strained, capped, alloyed or partly covered metal was compared. Against 87 measured barriers on flat faces, mostly of metals, r²SCAN+rVV10's median error is 26% (0.08 eV), more often too high than too low, which misses our mark of 20%. Between cases that share an adatom or a substrate and differ by over 0.1 eV, it has the right order in 169 of 186 pairs, with a mean error of 47% of the mean difference. The measurements have errors too, and those of different laboratories sometimes differ severalfold. On the 67 that all three have, the median errors are 25% in r²SCAN+rVV10, 26% in PBEsol and 19% in RPBE.", "Against 26 measured adsorption energies of metal atoms, nearly all on metals, r²SCAN+rVV10's median error is 26% (0.53 eV; always guessing the measured median gives 15%), and it binds too strongly in 21. That misses our mark of 10%.", "A harder search from other starts, begun on another potential, was made for 24 random cases of this sort. It changed none of 31 barriers by over 0.03 eV, and 2 more had a value in only one of the searches. Rearranged structures are only met by chance, and it met one over 0.1 eV below the usual search's lowest in 1 of those cases. In one its lowest site was 1.6 eV (20%) higher.", "In 15 random cases on flat metals, two more layers with a finer k-mesh and more vacuum changed barriers by a mean of 0.01 eV (2% of their mean size) and at most 0.03 eV, and adsorption energies by a mean of 0.04 eV (1% or less of their mean size) and at most 0.14 eV. In 1 case the larger cell gave no barrier. In one more the two cells' lowest sites were unlike structures, 2.8 eV apart.", "In 11 random cases on flat metals, a wider cell changed barriers by a mean of 0.01 eV (3% of their mean size) and at most 0.07 eV, and adsorption energies by a mean of 0.04 eV (1% of their mean size) and at most 0.11 eV. In one more the two cells' lowest sites were unlike structures, 1.1 eV apart."], "meanings": "An adsorption energy is from the clean slab and the free atom, and is negative where the atom binds. A barrier for hopping is the highest saddle on the lowest route that was found from the adatom's lowest site to a copy of it, less that site's energy. A structure counts as rearranged, and not as a site, if an atom of the slab has left its place, or if the adatom lies over 2 Å below where it would touch the slab from above (by covalent radii).", "doubts": ["Some of these results are doubtful; see the notes after them."], "energies_eV": {"barrier for hopping, in the easiest direction": {"r²SCAN+rVV10": 0.193, "PBEsol": 0.192, "RPBE": 0.153}, "adsorption energy": {"r²SCAN+rVV10": -3.592, "PBEsol": -3.499, "RPBE": -2.559}}, "agreement_between_methods": ["The barrier for hopping spans 0.040 eV among these 3 methods, or 22% of their mean size.", "The adsorption energy spans 1.033 eV among these 3 methods, or 32% of their mean size.", "They agree on the sign of each energy that more than one of them gives."], "rates_per_second": {"about": "At 25, 100, 250 and 400 °C, for crossing one copy of that saddle from the site that its barrier counts from, by transition-state theory with no tunnelling or recrossing. Every method takes r²SCAN+rVV10's prefactors, which treat the adatom alone, on a held slab, as a quantum harmonic oscillator. The prefactors haven't been checked against measurements, and an error of 0.1 eV in a barrier changes a rate 49-fold at 25 °C and 5.6-fold at 400 °C.", "hopping, in the easiest direction": {"prefactor": "1.3e12, 1.3e12, 1.3e12, 1.3e12 (from vibrations of 1.7, 1.7 and 3.7 THz at the site, and 2.1 and 3.8 THz across the saddle)", "note": "The barrier is under 3 kT from 400 °C in RPBE. The motion is then no longer by separate hops, and the rate is only a scale.", "r²SCAN+rVV10": "7.1e8, 3.2e9, 1.8e10, 4.6e10", "PBEsol": "7.4e8, 3.3e9, 1.8e10, 4.7e10", "RPBE": "3.4e9, 1.1e10, 4.3e10, 9.3e10", "fastest_over_slowest": "4.7, 3.5, 2.4, 2"}}, "routes_in_r²SCAN+rVV10": {"barrier for hopping, in the easiest direction": "Routes of this height span the whole plane. On the corrected potential one of them has 2 moves, of 1.6 and 1.6 Å, and advances by (1.4, 2.4) Å."}, "sites_and_saddles_in_r²SCAN+rVV10": {"lowest site": {"place": "an fcc hollow (above no atom of the second layer)", "nearest_neighbours_A": "3 Ir at 2.68", "height_over_the_clean_slab's_outermost_atom_A": 2.1, "most_displaced_atom_of_the_slab": "Ir, by 0.07 Å", "adatom's_Bader_charge_e": -0.09, "adatom's_Hirshfeld_moment_muB": 0.0, "change_in_the_work_function_eV": -0.39, "atoms_around_the_adatom_A": "Au 0.00 0.00 0.00; Ir 1.45 -0.84 -2.08; Ir 0.00 1.68 -2.08; Ir -1.46 -0.84 -2.08; Ir 2.81 1.62 -2.09; Ir 0.00 -3.24 -2.09; Ir -2.81 1.62 -2.09"}, "saddle of the hop": {"energy_over_the_lowest_site_eV": 0.193, "place": "a bridge", "nearest_neighbours_A": "1 Ir at 2.60, 1 Ir at 2.61", "height_over_the_clean_slab's_outermost_atom_A": 2.15, "most_displaced_atom_of_the_slab": "Ir, by 0.08 Å", "adatom's_Bader_charge_e": -0.08, "adatom's_Hirshfeld_moment_muB": 0.0, "change_in_the_work_function_eV": -0.38, "adatom's_rough_share_of_the_motion_along_the_path": 0.99, "atoms_around_the_adatom_A": "Au 0.00 0.00 0.00; Ir -0.67 -1.31 -2.15; Ir 0.81 1.24 -2.15; Ir -2.03 1.17 -2.13; Ir 2.18 -1.26 -2.14; Ir -3.44 -1.25 -2.15; Ir -0.63 3.61 -2.15"}, "other site 1": {"energy_over_the_lowest_site_eV": 0.088, "place": "an hcp hollow (above an atom of the second layer)", "nearest_neighbours_A": "3 Ir at 2.68", "height_over_the_clean_slab's_outermost_atom_A": 2.1, "most_displaced_atom_of_the_slab": "Ir, by 0.07 Å", "adatom's_Bader_charge_e": -0.08, "adatom's_Hirshfeld_moment_muB": 0.0, "change_in_the_work_function_eV": -0.38, "atoms_around_the_adatom_A": "Au 0.00 0.00 0.00; Ir 1.45 0.84 -2.09; Ir 0.00 -1.68 -2.09; Ir -1.45 0.84 -2.09; Ir 2.81 -1.62 -2.11; Ir 0.00 3.25 -2.11; Ir -2.81 -1.62 -2.11"}}, "clean_surface": {"work_function_eV": {"r²SCAN+rVV10": 5.58, "PBEsol": 5.58, "RPBE": 5.31}, "top_layer's_d_band_centre_from_the_Fermi_level_eV": {"r²SCAN+rVV10": {"Ir": -2.11}}}, "free_atom": {"moment_muB": {"r²SCAN+rVV10": 1.0, "PBEsol": 1.0, "RPBE": 1.0}}, "notes_on_the_results": {"doubts": ["For the lowest site, saddle of the hop, other site 1 and clean slab, the program warned in r²SCAN+rVV10 that it couldn't rule out a lower magnetic state."]}, "run_times": ["r²SCAN+rVV10 relaxation of a bulk metal in the DFT code (1 atoms): 12 s on 8 vCPUs (AMD EPYC).", "r²SCAN+rVV10 relaxation of a clean slab (64 atoms): 1,536 s on 16 vCPUs (AMD EPYC).", "search for sites and paths on the learned potential PET-MAD-S v1.6.0 (65 atoms): 189 s on 8 vCPUs (AMD EPYC).", "r²SCAN+rVV10 single points that steer the search in the DFT code (65 atoms): 24 s on one H100.", "search for sites and paths on the learned potential PET-MAD-S v1.6.0, corrected to the DFT points so far, 4 runs (65 atoms): 95 to 358 s each on 8 vCPUs (AMD EPYC).", "r²SCAN+rVV10 points that settle a minimum, and its search for lower states, in the DFT code, 3 runs (65 atoms): 73 to 81 s each on one H100.", "r²SCAN+rVV10 points that settle a saddle, and its search for lower states, in the DFT code (65 atoms): 100 s on one H100.", "r²SCAN+rVV10 single point of a clean slab, with the search for lower states, in the DFT code (64 atoms): 1,918 s on 16 vCPUs (AMD EPYC).", "r²SCAN+rVV10 states of a free atom in the DFT code (1 atoms): 41 s on 8 vCPUs (AMD EPYC).", "r²SCAN+rVV10 single points for the adatom's vibrations in the DFT code, 2 runs (65 atoms): 27 to 29 s each on one H100.", "PBEsol relaxation of a bulk metal in the DFT code (1 atoms): 8 s on 8 vCPUs (AMD EPYC).", "PBEsol relaxation of a clean slab, 2 runs (64 atoms): 31 to 335 s each on 16 vCPUs (AMD EPYC).", "PBEsol single point of a clean slab, with the search for lower states, in the DFT code (64 atoms): 379 s on 16 vCPUs (AMD EPYC).", "PBEsol states of a free atom in the DFT code (1 atoms): 10 s on 8 vCPUs (AMD EPYC).", "PBEsol points that settle a minimum, and its search for lower states, in the DFT code, 2 runs (65 atoms): 25 to 27 s each on one H100.", "PBEsol points that settle a saddle, and its search for lower states, in the DFT code (65 atoms): 34 s on one H100.", "RPBE relaxation of a bulk metal in the DFT code (1 atoms): 9 s on 8 vCPUs (AMD EPYC).", "RPBE relaxation of a clean slab, 2 runs (64 atoms): 33 to 1,202 s each on 16 vCPUs (AMD EPYC, Intel Xeon).", "RPBE single point of a clean slab, with the search for lower states, in the DFT code (64 atoms): 307 s on 16 vCPUs (AMD EPYC).", "RPBE states of a free atom in the DFT code (1 atoms): 9 s on 8 vCPUs (AMD EPYC).", "RPBE points that settle a minimum, and its search for lower states, in the DFT code, 2 runs (65 atoms): 28 to 30 s each on one H100.", "RPBE points that settle a saddle, and its search for lower states, in the DFT code (65 atoms): 37 s on one H100."]}